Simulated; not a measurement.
{"formula": "RbMnSbTe3", "space_group": "P2_1/m", "property": "Mössbauer parameters", "of": {"nucleus": "121Sb"}, "method": {"name": "r²SCAN+rVV10", "program": "dft", "known_error": "In our tests its isomer shifts missed 16 measured ones by 0.5 mm/s on average, and its quadrupole couplings missed 83 measured ones of various elements, three of them Sb's, by 10% in the median."}, "notes": ["The parameters are for atoms at rest. Velocities are for the γ ray of 37.13 keV. The coupling is eQVzz, for the ground level's tabulated quadrupole moment Q of −543 mb (Stone, IAEA, INDC(NDS)-0833, 2021).", "The hyperfine field rests on the calculated magnetic order, leaves out its orbital and dipolar parts, and isn't given as a value. At Sb in Pd₂MnSb it was 15% too large (Phys. Rev. C 13, OSTI 7362589).", "The isomer shift is against InSb, from the density at the nucleus by a straight line that is fitted to the measured shifts of 16 sites. In our tests that line put InSb itself at +0.47 mm/s, and not at zero. How well it ranks similar crystals hasn't been tested.", "Spin–orbit coupling is left out, which can move the gradients at and beside Sb and Te. In our tests it moved some heavy elements' by next to nothing, and Bi's in Bi₂Se₃ by over half.", "The gradients are those of the magnetic state, whose order, uneven filling of the orbitals or slight distortion can give a site a gradient or an asymmetry that the structure's symmetry forbids.", "The remaining notes are on the crystal's structure and ground state.", "Without a U, the gap in r²SCAN+rVV10 of a compound with moments on an open d shell can be several times too narrow.", "With spin–orbit coupling a gap in r²SCAN+rVV10 is usually too narrow, so it needn't be nearer the real one than the gap without.", "r²SCAN+rVV10 can choose the wrong magnetic order, or give one to a crystal that really has none."], "caution": "The crystal's structure or ground state is in some doubt; see the notes after the results.", "structure": {"cell": {"a": 9.902, "b": 4.432, "c": 10.419, "beta": 107.74}, "sites": [["Rb", "2e", 0.2007, 0.25, 0.242], ["Mn", "2e", 0.0774, 0.25, 0.6017], ["Sb", "2e", 0.6675, 0.25, 0.126], ["Te", "2e", 0.1181, 0.25, 0.8728], ["Te", "2e", 0.54, 0.25, 0.8395], ["Te", "2e", 0.7954, 0.25, 0.468]], "relaxed_in": "r²SCAN+rVV10", "starting_structure": "a calculated one from the Alexandria database"}, "values": {"sites": {"Sb": {"isomer_shift_mm_per_s": -6.88, "quadrupole_coupling_mm_per_s": 2.57, "Vzz_1e21_V_per_m2": -5.87, "asymmetry": 0.05, "Vzz_axis": "towards a neighbouring Te", "contact_hyperfine_field_T": null}}}, "ground_state": {"method": "r²SCAN+rVV10", "program": "dft", "energy_above_hull_meV_per_atom": 11, "magnetic_order": "antiferromagnetic"}, "notes_on_the_results": {"notes": ["At Sb the calculation gives a contact hyperfine field of size 11.3 T.", "By Löwdin's projections, Sb's valence shell holds 1.95 s and 2.65 p electrons, of which the p orbital along the axis of Vzz holds 0.90 electrons, and the two across it 0.88 each on average. These counts move charge from anions to cations, so they compare only between sites with like neighbours, and to about 0.03 electron. In our tests an imbalance of under 0.2 electron followed the gradient poorly. In a few test crystals an s electron was worth about −19 mm/s of shift, and a p electron +1.", "The remaining notes are on the crystal's structure and ground state.", "The ground state's band edges weren't searched for again with spin–orbit coupling, so its gap with that may be too wide."]}, "run_times": {"this_property": ["r²SCAN+rVV10 single point with electric field gradients (24 atoms, 56 k-points, spin-polarised): 2.7 min on 16 vCPUs (Intel Xeon).", "r²SCAN+rVV10 single point (24 atoms, 56 k-points, spin-polarised): 2.8 min on 16 vCPUs (Intel Xeon).", "Together these used 87 vCPU-minutes."]}}